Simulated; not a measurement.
{"formula": "CeRuAsO", "space_group": "P4/nmm", "property": "relaxed structure and formation energy", "method": {"name": "r²SCAN", "program": "dft", "known_error": "On compounds other than oxides and halides in our tests, it missed measured formation enthalpies by 0.06 eV per atom and volumes by 1.6% on average."}, "notes": ["A learned potential took the relaxation's first steps, and DFT finished it. No distortion of lower symmetry was looked for, except any that an order of spins or orbitals brings, so the crystal may be unstable against one.", "The hull is built from a list of measured and predicted phases of these elements, in the same method. Most of those were relaxed by a learned potential and then loosely by DFT, which in a few left the potential's cell as it was.", "In our tests the cohesive energies of 22 transition metals missed by 0.4 eV per atom on average, and a compound carries its elements' errors in proportion.", "The states at the Fermi level are averaged over about 0.1 eV.", "The formation energy is relative to fcc Ce, hcp Ru, black As (not its usual form) and O₂ molecules.", "Our list of phases has no other structure of this formula, so none was compared.", "r²SCAN leaves the 4f electron of trivalent Ce at the Fermi level, which can make an insulator a metal. A partly filled 4f shell has several states in r²SCAN, and a calculation can end in one that is up to 0.1 eV per atom above the lowest.", "r²SCAN can give a metal moments that are too large, or that the real one lacks, and can choose the wrong order.", "The moment on Ce is the spin alone, without the orbital moment, which opposes the spin and is usually larger."], "caution": "Some of these results are doubtful; see the notes after them.", "values": {"formation_energy_eV_per_atom": -2.051, "energy_above_hull_meV_per_atom": 0, "cohesive_energy_eV_per_atom": 6.05, "band_gap_eV": 0.0, "states_at_fermi_level_per_eV_per_atom": 0.6, "unenhanced_sommerfeld_coefficient_mJ_per_K2_per_mol_of_atoms": 1.41, "density_g_per_cm3": 8.02, "volume_Å3_per_atom": 17.18, "magnetic_order": "ferromagnetic", "kind_of_order_is_decided_in_this_method": false, "net_moment_μB_per_formula_unit": 0.83, "dimensions_of_bonding": 3, "is_polar": false, "nearest_neighbours_Å": {"Ce–O": 2.36, "Ru–As": 2.41}, "neighbours": {"Ce": "4 O at 2.36 Å, 4 As at 3.33 Å and 4 Ru at 3.57 Å [1 more As at 4.01 Å]", "Ru": "4 As at 2.41 Å, 4 Ru at 2.89 Å and 4 Ce at 3.57 Å [RuAs₄ tetrahedron, angles 106 to 116°]", "As": "4 Ru at 2.41 Å and 4 Ce at 3.33 Å", "O": "4 Ce at 2.36 Å"}, "shortest_distances_of_other_pairs_Å": {"Ce–Ce": 3.73}, "lowest_mixture_of_other_formulas": [{"formula": "CeRu6As4", "space_group": "P-6m2", "share_of_atoms": 0.433, "formation_energy_eV_per_atom": -0.513, "structure_is_by_analogy": true}, {"formula": "Ce7O12", "space_group": "R-3", "share_of_atoms": 0.396, "formation_energy_eV_per_atom": -3.749, "structure_is_from": "the Materials Project"}, {"formula": "CeAs", "space_group": "Fm-3m", "share_of_atoms": 0.13, "formation_energy_eV_per_atom": -1.752, "structure_is_from": "the Materials Project"}, {"formula": "RuAs2", "space_group": "Pnnm", "share_of_atoms": 0.042, "formation_energy_eV_per_atom": -0.451, "structure_is_from": "the Materials Project"}], "energy_above_that_mixture_meV_per_atom": -99}, "structure": {"origin_choice": 2, "cell": {"a": 4.09, "c": 8.217}, "sites": [["Ce", "2c", 0.25, 0.25, 0.3565], ["Ru", "2a", 0.75, 0.25, 0], ["As", "2c", 0.25, 0.25, 0.844], ["O", "2b", 0.75, 0.25, 0.5]], "relaxed_in": "r²SCAN", "before_relaxation": {"source": "a calculated one from the Materials Project", "space_group": "P4/nmm", "origin_choice": 2, "cell": {"a": 4.106, "c": 8.09}, "sites": [["Ce", "2c", 0.25, 0.25, 0.3549], ["Ru", "2a", 0.75, 0.25, 0], ["As", "2c", 0.25, 0.25, 0.8394], ["O", "2b", 0.75, 0.25, 0.5]]}}, "notes_on_the_results": {"notes": ["Through its 4 As and 4 O, Ce shares faces with 4 Ce, edges with 4 Ce and 4 Ru, and corners with 4 Ce and 8 Ru. Through its 4 As, Ru shares edges with 4 Ce and 4 Ru, and corners with 8 Ce and 4 Ru (Ru–As–Ru 116°).", "The relaxed crystal is itself among the listed phases, one from the Materials Project, and the Materials Project or the COD lists a sample in its space group.", "The magnetic order is undecided, since the states that were compared may fill their orbitals differently."]}, "run_times": {"relaxation_and_ground_state": ["r²SCAN single point, 8 runs: from 17 s (8 atoms, 216 k-points, light settings) to 96 s (8 atoms, 648 k-points, spin-polarised) on 4 vCPUs (AMD EPYC), summing to 7.3 min.", "r²SCAN single point, 5 runs (16 atoms, spin-polarised): from 16 s (108 k-points, light settings) to 7.5 min (324 k-points) on 16 vCPUs (AMD EPYC), summing to 16 min.", "r²SCAN relaxation, 3 runs (spin-polarised): from 1.7 min (8 atoms, 294 k-points, 9 steps) to 9.6 min (16 atoms, 160 k-points, 6 steps) on 16 vCPUs (AMD EPYC), summing to 15 min.", "r²SCAN single point with band energies (8 atoms, 648 k-points, bands at 160 k-points, spin-polarised): 34 s on 16 vCPUs (AMD EPYC).", "Together these used 8.7 vCPU-hours."]}}